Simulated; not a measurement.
{"formula": "Nd2Te3", "space_group": "Pnma", "property": "relaxed structure and ground state", "method": {"name": "optB86b-vdW", "program": "VASP 6.6.1", "in_general": "The crystal is relaxed with density functional theory in VASP, a plane-wave PAW code, using optB86b-vdW, a nonlocal van der Waals functional, with spin. DFT starts from a learned potential's guess (PET-MAD or PET-OMat) where that lies near the starting structure, and from the starting structure too where the guess goes far. A few collinear magnetic orders are tried wherever a moment survives, and the relaxation keeps the starting symmetry unless such an order lowers it. All this is at 0 K, for perfectly ordered crystals, without zero-point energy, spin–orbit coupling or a Hubbard U. VASP gives the energies, forces and stresses, and our own optimiser moves the atoms and the cell, with the stress corrected for the finite cutoff.", "caveats": ["Holding 4f in the core can leave false steps in formation energy against La and Lu, which keep it in the valence. We haven't measured them in optB86b-vdW. A frozen 4f shell overstates the lanthanides' contraction. In our r²SCAN tests against measured cells, insulators' volumes were typically 2% too large with Pr or Nd and 1 to 2% too small with Dy to Tm, against 0.5% too large with Y, La or Lu.", "Our PAW files hold the 4f electrons of Nd in the core, as those of a trivalent ion, so its 4f moments and levels are left out unless a method treats that shell by name."]}, "notes": ["Nd is calculated as trivalent, with its 4f electrons held in the core, so their moment and levels are left out.", "Holding 4f in the core can leave false steps in formation energy against La and Lu, which keep it in the valence. We haven't measured them in optB86b-vdW. A frozen 4f shell overstates the lanthanides' contraction. In our r²SCAN tests against measured cells, insulators' volumes were typically 2% too large with Pr or Nd and 1 to 2% too small with Dy to Tm, against 0.5% too large with Y, La or Lu."], "structure": {"cell": {"a": 12.298, "b": 4.4, "c": 11.891}, "sites": [["Nd", "4c", 0.0177, 0.25, 0.1873], ["Nd", "4c", 0.1971, 0.25, 0.4968], ["Te", "4c", 0.1198, 0.25, 0.9415], ["Te", "4c", 0.2746, 0.25, 0.1997], ["Te", "4c", 0.458, 0.25, 0.8778]], "relaxed_in": "optB86b-vdW", "starting_structure": "a measured one from the Crystallography Open Database", "before_relaxation": {"space_group": "Pnma", "cell": {"a": 12.186, "b": 4.387, "c": 11.869}, "sites": [["Nd", "4c", 0.0153, 0.25, 0.1876], ["Nd", "4c", 0.196, 0.25, 0.4993], ["Te", "4c", 0.1196, 0.25, 0.9431], ["Te", "4c", 0.274, 0.25, 0.2], ["Te", "4c", 0.4562, 0.25, 0.8764]]}}, "values": {"volume_Å3_per_atom": 32.17, "density_g_per_cm3": 6.93, "formation_energy_eV_per_atom": -1.499, "band_gap_eV": 0.0, "magnetic_order_without_4f_moments": "none"}, "measured": ["Measured at 153 K: a = 12.186 Å, b = 4.387 Å and c = 11.869 Å (Ijjaali and Ibers, Acta Crystallographica C, 2002; COD 2012921). The relaxed volume is 1.4% larger. In the measured cell, the relaxed fractional coordinates put every atom within 0.04 Å of its measured place."], "notes_on_the_results": {"notes": ["Relaxed Nd₂Te₃: space group Pnma, 20 atoms in the primitive cell, 32.17 Å³ per atom, 6.93 g/cm³", "Neighbours: Nd1 has 7 Te at 3.16 to 3.28 Å. Nd2 has 8 Te at 3.22 to 3.66 Å. Te1 has 5 Nd (2 at 3.17, 1 at 3.18 and 2 at 3.22 Å). Te2 has 5 Nd (1 at 3.16, 3 at 3.28 and 1 at 3.66 Å). Te3 has 5 Nd (2 at 3.17, 2 at 3.24 and 1 at 3.30 Å).", "Formation energy: −1.499 eV per atom, from double hcp Nd (space group P6_3/mmc) and trigonal Te (space group P3_121).", "Magnetism: no moments survive from a start with parallel spins. Nd's 4f moment is left out, since its 4f electrons are held in the core.", "Band gap (optB86b-vdW): none, as the valence and conduction bands overlap, by at least 0.04 eV. The density of states at the Fermi level, averaged over about 0.1 eV, is 0.04 per eV per atom."]}, "run_times": {"this_calculation": ["The learned potential PET-OMat, first guess at the structure, which DFT may not use (20 atoms): 19 s on 4 vCPUs (Intel Xeon).", "VASP, optB86b-vdW single point, 2 runs (20 atoms): 69 s (8 k-points, spin-polarised, light settings) and 1.8 min (32 k-points) on 32 vCPUs.", "The learned potential PET-OMat, finite-difference Hessian to precondition DFT's relaxation (20 atoms): 8 s on 4 vCPUs (Intel Xeon).", "VASP, optB86b-vdW relaxation (20 atoms, 32 k-points, 3 steps): 5.9 min on 32 vCPUs (AMD EPYC).", "VASP, optB86b-vdW single point with band energies (20 atoms, 32 k-points, bands at 262 k-points): 16 min on 32 vCPUs (AMD EPYC).", "Together these used 13 vCPU-hours."]}}